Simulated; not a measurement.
{"formula": "Zr5TiAu2", "space_group": "P-4m2", "property": "orbital make-up of the electronic states", "method": {"name": "r²SCAN, with Löwdin's projections of the states", "program": "our DFT code", "known_error": "In our tests on 61 crystals, our DFT code and VASP agreed within 0.05 eV on a centre and 1 point on a share nine times in ten, but another choice of orbitals often changes a share by 10 to 60% of itself, and typically moves a centre by 0.1 eV, or by 0.3 for an early metal's d and 0.7 for a metal's p."}, "notes": ["Our DFT code projects the states on free atoms' orbitals, made orthogonal by Löwdin's method, and our own script averages over energy, so counts and shares are approximate.", "A shell's centre is the mean energy of the middle 80% of its filled states, over all its element's atoms, and its marks are the means around their 10% and 90% points. Its count includes its share of the bonds, so a formally empty shell has one too.", "Energies are from the Fermi level, and states are counted down to −12 eV, or −17 for Zr 4d and Ti 3d. A shell may have gaps between its marks, so its centre is a mean and needn't be a level. Weight in a distant band can pull a mark far out, and the centre too.", "Densities of states are of both spins, and are converged to about 5%, except beside narrow peaks and in dips. Those at the Fermi level are averaged over about 0.1 eV, so beside a steep edge they take in its tail.", "The rest of the states lies in shells that aren't named, such as most elements' outer s, or in no orbital, as between the atoms. Most metals' empty p shells aren't projected on, so their neighbours' counts and shares take in part of that weight.", "These states are calculated without spin–orbit coupling, which would split Au 5d.", "The remaining notes are on the crystal's structure and ground state.", "r²SCAN can give a metal moments that are too large, or that the real one lacks, and can choose the wrong order."], "values": {"filled_shells": {"Zr 4d": {"electrons_per_atom": 3.2, "centre_eV": -1.42, "lower_mark_eV": -4.6, "upper_mark_eV": -0.3}, "Ti 3d": {"electrons_per_atom": 2.8, "centre_eV": -0.98, "lower_mark_eV": -3.4, "upper_mark_eV": -0.2}, "Au 5d": {"electrons_per_atom": 9.4, "centre_eV": -5.15, "lower_mark_eV": -5.4, "upper_mark_eV": -4.5}}, "states_at_the_fermi_level_per_eV_per_atom": 0.86, "mean_states_per_eV_per_atom_in_ranges_from_the_fermi_level": {"−1.5 to 0 eV": 1.29, "−0.3 to 0 eV": 1.0, "0 to 0.3 eV": 0.79, "0 to 1.5 eV": 1.01}, "shares_at_the_fermi_level_percent": {"Zr 4d": 68, "Ti 3d": 17, "Au 5d": 3, "the rest": 12}, "states_at_the_fermi_level_per_eV_per_atom_of_its_element": {"Zr 4d": 0.92, "Ti 3d": 1.14, "Au 5d": 0.11}}, "structure": {"cell": {"a": 5.448, "c": 5.453}, "sites": [["Zr", "1a", 0, 0, 0], ["Zr", "4k", 0.2481, 0.5, 0.2562], ["Ti", "1d", 0, 0, 0.5], ["Au", "2g", 0, 0.5, 0.7531]], "relaxed_in": "r²SCAN", "starting_structure": "a calculated one from the Open Quantum Materials Database"}, "ground_state": {"method": "r²SCAN", "program": "our DFT code", "energy_above_hull_meV_per_atom": 19, "magnetic_order": "antiferromagnetic"}, "notes_on_the_results": {"notes": ["Within 1.5 eV of the Fermi level the density of states, per eV and atom and averaged over about 0.1 eV, is highest (1.68) at +0.95 eV. Within 1.5 eV of the Fermi level it is lowest (0.41) at +0.55 eV."]}, "run_times": {"this_property": ["Our DFT code, r²SCAN single point with density of states (16 atoms, 7×7×7 k-mesh, 12×12×12 k-mesh for the density of states, spin-polarised): 2.4 min on 16 vCPUs (AMD EPYC)."]}}